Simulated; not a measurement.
{"formula": "Lu2(SO4)3", "space_group": "R-3c", "property": "band gap", "method": {"name": "HSE06, without phonons or spin–orbit coupling, but for the values that name the coupling", "program": "dft"}, "values": {"band_gap_eV": 7.79, "gap_type": "direct", "valence_top_at": "Γ", "conduction_bottom_at": "Γ", "least_direct_gap_eV": 7.79, "band_gap_with_spin_orbit_eV": 7.79}, "structure": {"cell": {"a": 9.074, "c": 23.416}, "sites": [["Lu", "12c", 0, 0, 0.1438], ["S", "18e", 0.2855, 0, 0.25], ["O", "36f", 0.0283, 0.2071, 0.1993], ["O", "36f", 0.0296, 0.2122, 0.9081]], "relaxed_in": "r²SCAN", "starting_structure": "a calculated one from the Materials Project"}, "ground_state": {"method": "r²SCAN", "program": "dft", "energy_above_hull_meV_per_atom": 0, "band_gap_eV": 6.67, "magnetic_order": "none"}, "notes_on_the_results": {"notes": ["Spin–orbit coupling doesn't change the gap in r²SCAN on this structure, and so is taken not to change HSE06's.", "The remaining notes are on the crystal's structure and ground state.", "An estimate puts this formula's other structure higher. It rests on a stored DFT result in the DFT code's r²SCAN+rVV10, shifted by a fit to the scale of the DFT code's r²SCAN. Only the shift depends on a structure that a learned potential relaxed."], "on_the_method": {"known_error": "In our tests on 19 crystals other than halides to which it gave over 6 eV, HSE06 missed the measured gap, mostly an edge of absorption, by 0.65 eV on average, and was usually too narrow."}}, "run_times": {"this_property": ["HSE06 single point (34 atoms, 2×2×2 k-mesh): 18 s on 16 vCPUs (Intel Xeon).", "r²SCAN+SOC single point with band energies (34 atoms, 16 k-points, with a search for the band edges over many further k-points): 48 s on 16 vCPUs (Intel Xeon).", "Together these used 18 vCPU-minutes.", "Of these, the runs added for a study of the band edges with spin–orbit coupling (methods run: r²SCAN+SOC) used 13 vCPU-minutes.", "A calculation may also rest on runs that weren't added for it."]}}